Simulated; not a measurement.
{"formula": "V6RuIr5", "space_group": "Cmmm", "property": "relaxed structure and formation energy", "method": {"name": "r²SCAN", "program": "dft", "known_error": "On magnetic metals in our tests, it missed measured formation enthalpies by 0.08 eV per atom and volumes by 2% on average. Its competing phases and elements may have used any of our builds. Put on one zero, their energies agreed within 0.13 meV per atom in nine of ten, but about one magnetic run in fifty ended in another state."}, "notes": ["A learned potential took the relaxation's first steps, and DFT finished it. No distortion of lower symmetry was looked for, except any that an order of spins or orbitals brings, so the crystal may be unstable against one.", "The values with spin–orbit coupling rest on a further run, with no atom moved and the spins started along c. All the others leave it out.", "The hull is built from a list of measured and predicted phases of these elements, in the same method. Most of those were relaxed by a learned potential and then loosely by DFT, which in a few left the potential's cell as it was.", "In our tests the cohesive energies of 22 transition metals missed by 0.4 eV per atom on average, and a compound carries its elements' errors in proportion.", "The states at the Fermi level are averaged over about 0.1 eV.", "A label such as V1 counts that element's sites, in the structure's order.", "The formation energy is relative to bcc V, hcp Ru and fcc Ir.", "Our list of phases has no other structure of this formula, so none was compared.", "r²SCAN can give a metal moments that are too large, or that the real one lacks, and can choose the wrong order."], "caution": "Some of these results are doubtful; see the notes after them.", "structure": {"cell": {"a": 3.913, "b": 11.743, "c": 7.163}, "sites": [["V", "4k", 0, 0, 0.2464], ["V", "8n", 0, 0.3335, 0.2491], ["Ru", "2b", 0.5, 0, 0], ["Ir", "2c", 0.5, 0, 0.5], ["Ir", "4i", 0, 0.1671, 0], ["Ir", "4j", 0, 0.1665, 0.5]], "relaxed_in": "r²SCAN", "before_relaxation": {"source": "a calculated one from the Alexandria database", "space_group": "Cmmm", "cell": {"a": 3.921, "b": 11.681, "c": 7.29}, "sites": [["V", "4k", 0, 0, 0.2474], ["V", "8n", 0, 0.3336, 0.2492], ["Ru", "2b", 0.5, 0, 0], ["Ir", "2c", 0.5, 0, 0.5], ["Ir", "4i", 0, 0.1672, 0], ["Ir", "4j", 0, 0.1667, 0.5]]}}, "values": {"formation_energy_eV_per_atom": -0.497, "energy_above_hull_meV_per_atom": 64, "cohesive_energy_eV_per_atom": 6.33, "band_gap_eV": 0.0, "states_at_fermi_level_per_eV_per_atom": 0.97, "unenhanced_sommerfeld_coefficient_mJ_per_K2_per_mol_of_atoms": 2.28, "density_g_per_cm3": 13.8, "volume_Å3_per_atom": 13.71, "magnetic_order": "antiferromagnetic", "kind_of_order_is_decided_in_this_method": false, "net_moment_μB_per_formula_unit": 0.0, "formation_energy_with_spin_orbit_eV_per_atom": -0.498, "band_gap_with_spin_orbit_eV": 0.0, "states_at_fermi_level_with_spin_orbit_per_eV_per_atom": 0.98, "dimensions_of_bonding": 3, "is_polar": false, "nearest_neighbours_Å": {"V–Ru": 2.63, "V–Ir": 2.64}, "neighbours": {"V1": "2 Ru at 2.63 Å, 6 Ir (2 at 2.64 and 4 at 2.67 Å) and 4 V at 2.77 Å [cuboctahedron]", "V2": "7 Ir (3 at 2.65 and 4 at 2.66 Å), 1 Ru at 2.65 Å and 4 V at 2.77 Å [cuboctahedron]", "Ru": "8 V (4 at 2.63 and 4 at 2.65 Å) and 4 Ir at 2.77 Å [cuboctahedron]", "Ir1": "8 V (4 at 2.66 and 4 at 2.67 Å) and 4 Ir at 2.77 Å [cuboctahedron]", "Ir2": "8 V (2 at 2.64 and 6 at 2.65 Å), 2 Ir at 2.76 Å and 2 Ru at 2.77 Å [cuboctahedron]", "Ir3": "8 V (6 at 2.66 and 2 at 2.67 Å) and 4 Ir at 2.77 Å [cuboctahedron]"}, "shortest_distances_of_other_pairs_Å": {"Ru–Ru": 3.91}, "lowest_mixture_of_other_formulas": [{"formula": "VIr", "space_group": "Cmmm", "share_of_atoms": 0.8, "formation_energy_eV_per_atom": -0.605, "structure_is_from": "the Materials Project"}, {"formula": "V3Ru5", "space_group": "Pbam", "share_of_atoms": 0.133, "formation_energy_eV_per_atom": -0.29, "structure_is_by_analogy": true}, {"formula": "V3Ir", "space_group": "Pm-3n", "share_of_atoms": 0.067, "formation_energy_eV_per_atom": -0.563, "structure_is_from": "the Materials Project"}], "energy_above_that_mixture_meV_per_atom": 64}, "notes_on_the_results": {"notes": ["The magnetic order is undecided, since the lowest states are too close to rank with confidence."]}, "run_times": {"relaxation_and_ground_state": ["The learned potential PET-OMat, first guess at the structure, which DFT may not use (12 atoms): 11 s on 4 vCPUs (Intel Xeon).", "r²SCAN single point, 2 runs (12 atoms): 12 s (300 k-points, light settings) and 13 s (72 k-points, spin-polarised) on 4 vCPUs (AMD EPYC).", "r²SCAN single point, 43 runs (spin-polarised): from 6 s (12 atoms, 320 k-points, light settings) to 2.2 min (12 atoms, 640 k-points) on 16 vCPUs, summing to 27 min.", "r²SCAN relaxation, 12 runs (spin-polarised): from 12 s (12 atoms, 240 k-points, 5 steps) to 4.5 min (12 atoms, 640 k-points, 6 steps) on 16 vCPUs, summing to 16 min.", "r²SCAN single point with band energies (24 atoms, 320 k-points, bands at 150 k-points, spin-polarised): 1.9 min on 16 vCPUs (AMD EPYC).", "r²SCAN single point with density of states (24 atoms, 64 k-points, 512-point k-mesh for the density of states, spin-polarised): 54 s on 16 vCPUs (AMD EPYC).", "r²SCAN+SOC single point with density of states (24 atoms, 64 k-points, 512-point k-mesh for the density of states): 1.8 min on 16 vCPUs (AMD EPYC).", "Together these used 13 vCPU-hours."]}}